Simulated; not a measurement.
{"formula": "Mg3TeSe2", "space_group": "Cc", "property": "spin–orbit splittings at the band edges", "method": {"name": "r²SCAN with spin–orbit coupling", "program": "dft", "known_error": "In our tests on 11 semiconductors with no atom heavier than tellurium, r²SCAN's split-off energies were typically 5% under the measured ones (in Carrier and Wei, arXiv:cond-mat/0403409), while its gaps are usually too narrow, and its spin splittings have had only one test against measurement (Sakano et al., arXiv:1205.3005)."}, "notes": ["The bands, and so the gap, were made self-consistent with spin–orbit coupling, with no atom moved.", "The remaining notes are on the crystal's structure and ground state.", "The gap in r²SCAN+rVV10 is typically 20 to 30% too narrow, by our tests.", "With spin–orbit coupling a gap in r²SCAN+rVV10 is usually too narrow, so it needn't be nearer the real one than the gap without."], "structure": {"cell": {"a": 7.461, "b": 12.941, "c": 7.45, "beta": 109.3}, "sites": [["Mg", "4a", 0, 0.0824, 0], ["Mg", "4a", 0.0262, 0.2391, 0.5017], ["Mg", "4a", 0.031, 0.4056, 0.0221], ["Te", "4a", 0.3934, 0.086, 0.1306], ["Se", "4a", 0.3928, 0.2544, 0.6338], ["Se", "4a", 0.3947, 0.4175, 0.1331]], "relaxed_in": "r²SCAN+rVV10", "starting_structure": "a calculated one from the Alexandria database"}, "values": {"r²SCAN_gap_without_the_coupling_eV": 3.01, "r²SCAN_gap_with_the_coupling_eV": 2.88, "valence_top_at": "Γ", "conduction_bottom_at": "Γ", "valence_spin_splitting_meV": 0, "valence_spin_splitting_coefficient_α_eV_Å": "under 0.05", "conduction_spin_splitting_meV": 0, "conduction_spin_splitting_coefficient_α_eV_Å": "under 0.05"}, "ground_state": {"method": "r²SCAN+rVV10", "program": "dft", "energy_above_hull_meV_per_atom": 27, "magnetic_order": "none"}, "notes_on_the_results": {"notes": ["Without the coupling, neither edge is a threefold level that lies clear of the other bands, so no split-off energy is given.", "Spins at the valence edge: the band's two branches lie within 1 meV of each other. Near Γ they have no splitting that is linear in k, or one with a coefficient under 0.05 eV Å.", "Spins at the conduction edge: the band's two branches lie within 1 meV of each other. Near Γ they have no splitting that is linear in k, or one with a coefficient under 0.05 eV Å."]}, "run_times": {"this_property": ["r²SCAN single point, 2 runs (12 atoms): 11 s (3×3×3 k-mesh) and 35 s (5×5×5 k-mesh) on 4 vCPUs (Intel Xeon).", "r²SCAN single point with band energies (12 atoms, 3×3×3 k-mesh, bands at 77 k-points): 11 s on 16 vCPUs (AMD EPYC).", "r²SCAN single point with band energies (12 atoms, 3×3×3 k-mesh, bands at 10 k-points): 22 s on 4 vCPUs (Intel Xeon).", "r²SCAN+SOC single point with band energies (12 atoms, 3×3×3 k-mesh, with a search for the band edges): 4.1 min on 16 vCPUs (AMD EPYC).", "Together these used 73 vCPU-minutes."]}}